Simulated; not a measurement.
{"fragment": "SiCl", "formula": "SiCl", "covered_by": "N*, 6 in the cell, or 3.9 a nm²", "face": "NbSi₂(10-12)", "about": "Part of a network of reactions for the thermal atomic layer deposition of NbSi2 on itself. The slab was cut from the crystal at rev-vdW-DF2's lattice (a = 4.810, c = 6.607 Å), and is 7.6 Å thick, with its lowest 52% of atoms held and Si outermost. In rev-vdW-DF2 it had the lowest surface energy, by only 1 to 3%, of 24 endings of 6 low-index faces that aren't polar, each in its smallest cell, at chemical potentials midway between those of the film's equilibria with its two neighbouring solids. In rev-vdW-DF2's tests of this slab with Cl, CO and an adatom, a finer k-mesh than the energies' moved an energy of adsorption by up to 0.006 eV (0.5%), a wider cell (where the site was the same) by 0.01 eV (1.0%), and more held layers by 0.03 eV (2.5%), where the percentages are of those energies' mean size.", "method": "Plane-wave PAW DFT in our DFT code. rev-vdW-DF2 made the structures and vibrations, from starts that learned potentials proposed, and r²SCAN+rVV10, optB88-vdW and RPBE are single points on those structures. optB88-vdW is close kin to rev-vdW-DF2, so their agreement shows little. RPBE has no dispersion, so it binds large fragments too weakly, to the slab and to each other. A star marks what is adsorbed. Energies are electronic, with no zero-point energy unless they say so. PET-MAD ran with D3 dispersion. The slab is Nb27Si60, with its lowest 45 atoms held, in a cell of 1.53 nm² by 25 Å, with a dipole correction. Its k-mesh is 2×2 shifted for structures and 3×3 shifted for energies, which are extrapolated from a Gaussian smearing of 0.2 eV. Each energy had a search for lower electronic states. rev-vdW-DF2's also tested for a magnet, and the other methods have spin only where it found one. In a bond or a structure the slab's atoms are marked (s) and the layer's (l), and z is from the slab's highest atom under the layer alone. Atoms count as bonded within 1.22 times the sum of their covalent radii plus 0.1 Å, and hollows of different stacking aren't told apart. Wavenumbers are with the slab held still, so by the reduced mass the stretch of a bond to one of its atoms is too low, by up to about half where that atom is much the lighter. The layer is held still too, so the stretch of a heavy atom's bond to one of its light atoms can be several times too low. The layer's copies are spectators, and whatever the equation names is added to them. Every structure has that same count, which stay whole on the slab but are arranged anew, and its energy is taken against the layer alone, as its own search arranged it, which needn't be the lowest way. What is added can squeeze the spectators into the rest of a small cell, which can cost more than on a wide face at this coverage. Only a metal atom that is added, bare or in a complex, may bond to spectators, and not if one of its ligands is their like. Any other bond to one counts as another species, and so as another step. Whether such a layer would form, or last at a process's temperature, isn't tested here.", "the_layer_alone_in_rev-vdW-DF2": {"copies_by_their_bonds": {"N to 2 Nb and 1 Si": 3, "N to 1 Nb and 2 Si": 2, "N to 1 Nb and 3 Si": 1}, "it_rebuilds_the_face": "It moves atoms of the slab by up to about 1.1 Å."}, "known_errors": ["Against 9 binding energies of H, O and small molecules on Ru, Rh and Ir, derived from measurements, the mean absolute error was 0.33 eV (29% of the mean size) in rev-vdW-DF2, 0.49 (43%) in r²SCAN+rVV10, 0.33 (29%) in optB88-vdW and 0.29 (25%) in RPBE. In rev-vdW-DF2, all of them were too strong. RPBE's error is mostly that of NH₃ and two alkanes, which it binds too weakly or not at all. In rev-vdW-DF2, 7 differences between them of over 0.2 eV (0.61 on average) were 25% off, and 100% had the right sign. So rev-vdW-DF2 missed our pass mark (0.2 eV and 25%, with differences under 50% off and 85% right in sign). Trends between faces are barely tested. No measured case had a halogen, a precursor or a large ligand, or was on Mo or a compound.", "That check is of clean faces. Among spectators only two values were checked, water's binding among O on Ru and CO's barrier to burning among O on Rh (with 0.44 of a layer, against the measured 0.5), and the mean absolute error was 0.18 eV (20% of the mean size) in rev-vdW-DF2, 0.33 (37%) in r²SCAN+rVV10, 0.18 (21%) in optB88-vdW and 0.27 (30%) in RPBE. These are too few for a pass.", "A lower arrangement may exist. A fragment that is no step's reactant has seldom had such a start.", "Of 161 random states and tops on covered faces, a search twice as long from another seed found one lower by over 0.1 eV for 29 (18%), by 1.12 eV at most, and only a higher one for 25. It found one for 1 of the 2 that had none.", "In 14 random cases with no spin in the narrower cells, VASP's r²SCAN+rVV10 gave the saddles' heights over their two ends within 0.008 eV of this program's on average (1.0% of their mean size), and 0.04 eV at worst."], "search": "The learned potential PET-MAD relaxed 118 starts, and then 64 changes to the lowest. Some were set aside, as it bonded to a spectator (18 starts); it broke up (8 starts); one of the slab's atoms left its site (1 start). Another learned potential relaxed the lowest again. DFT relaxed 5 of the proposed structures.", "reaction": "SiH4(g) + HCl(g) → SiCl* + 2.5 H2(g)", "its_energy_eV": {"covered": {"rev-vdW-DF2": -1.45, "r²SCAN+rVV10": -1.52, "optB88-vdW": -1.31, "RPBE": -1.05, "range": "0.47 eV, 35% of their mean size (0.21 eV without RPBE)", "signs": "agree"}, "clean": {"rev-vdW-DF2": -1.68, "r²SCAN+rVV10": -1.68, "optB88-vdW": -1.56, "RPBE": -1.16}}, "rise_from_the_clean_face_eV": {"rev-vdW-DF2": 0.22, "r²SCAN+rVV10": 0.15, "optB88-vdW": 0.25, "RPBE": 0.11, "range": "0.14 eV, 77% of their mean size (0.10 eV without RPBE)", "signs": "agree"}, "in_rev-vdW-DF2": {"bonded": "Si to 2 Nb and 3 Si", "bonded_on_the_clean_face": "Si to 2 Nb and 2 Si", "bonds_to_the_slab_Å": {"Si1–Si(s)": [2.45, 2.54, 2.7], "Si1–Nb(s)": [2.56, 2.68]}, "own_bonds_Å": {"Si1–Cl2": 2.07}, "bader_charge_e": -0.24, "bader_charges_e": {"Si1": 0.49, "Cl2": -0.73}, "work_function_eV": {"the_layer_alone": 4.83, "with_it": 4.96}, "wavenumbers_cm-1": "65 72 156 186 255 538", "to_the_nearest_spectators_Å": ["Si1–N(l) 4.07", "Si1–N(l) 5.18", "Si1–N(l) 5.22"], "structure_Å": "Si1 0.00 0.00 0.54; Cl2 -0.15 0.20 2.60; Nb(s) -0.28 1.43 -1.57; Nb(s) 1.27 -1.63 -1.17; Si(s) -2.38 0.15 -0.74; Si(s) -0.99 -2.20 -0.24; Si(s) 2.16 0.77 -0.33; N(l) -2.23 -3.35 -0.06; N(l) -4.63 2.20 -0.25; N(l) 1.28 4.93 -0.60"}, "notes_on_the_results": {"doubts": ["SiCl*, with the layer, moves an atom of the slab by about 1.05 Å, so it doesn't simply lie on the face as that was cut."]}, "run_times": ["a search for a fragment's layers with the learned potential PET-MAD (111 atoms): 4,624 s on 16 vCPUs (AMD EPYC).", "anneals by molecular dynamics, and relaxations with a learned potential, and not DFT (93 atoms): 80 s on one shared H100.", "relaxations with a learned potential, and not DFT, 2 runs (93 to 95 atoms): 1 to 2 s each on one shared H100.", "rev-vdW-DF2 relaxation of a slab in our DFT code, 10 runs (93 to 95 atoms): 78 to 270 s each on 16 vCPUs (AMD EPYC, Intel Xeon).", "rev-vdW-DF2 single point on a slab in our DFT code, with a search for lower electronic states, 4 runs (93 to 95 atoms): 24 to 601 s each on 16 vCPUs (AMD EPYC, Intel Xeon).", "a search for a fragment's poses with the learned potential PET-MAD (89 atoms): 187 s on 16 vCPUs (AMD EPYC).", "a search for a fragment's poses among spectators with the learned potential PET-MAD (95 atoms): 467 s on 16 vCPUs (AMD EPYC).", "r²SCAN+rVV10 single point on a slab in our DFT code, with a search for lower electronic states, 2 runs (93 to 95 atoms): 118 to 391 s each on 16 vCPUs (AMD EPYC, Intel Xeon).", "optB88-vdW single point on a slab in our DFT code, with a search for lower electronic states, 2 runs (93 to 95 atoms): 43 to 50 s each on 16 vCPUs (AMD EPYC).", "RPBE single point on a slab in our DFT code, with a search for lower electronic states, 2 runs (93 to 95 atoms): 79 to 82 s each on 16 vCPUs (Intel Xeon).", "rev-vdW-DF2 force constants of an adsorbate by finite differences in our DFT code (95 atoms): 321 s on 16 vCPUs (AMD EPYC)."]}